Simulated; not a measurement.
{"formula": "SrAgTeF", "space_group": "P4/nmm", "property": "band gap", "method": {"name": "HSE06, without phonons or spin–orbit coupling, but for the values that name the coupling", "program": "dft", "known_error": "In our tests on 80 compounds of Cu or Ag, HSE06 missed the measured gap by 0.35 eV on average, and was usually too narrow."}, "notes": ["The change that spin–orbit coupling makes to the gap is from HSE06 made self-consistent with it."], "values": {"band_gap_eV": 2.22, "gap_type": "direct", "valence_top_at": "Γ", "conduction_bottom_at": "Γ", "least_direct_gap_eV": 2.22, "band_gap_with_spin_orbit_eV": 1.98, "least_direct_gap_with_spin_orbit_eV": 1.98}, "structure": {"origin_choice": 2, "cell": {"a": 4.333, "c": 9.692}, "sites": [["Ag", "2a", 0.75, 0.25, 0], ["Sr", "2c", 0.25, 0.25, 0.3656], ["Te", "2c", 0.25, 0.25, 0.8013], ["F", "2b", 0.75, 0.25, 0.5]], "relaxed_in": "r²SCAN", "starting_structure": "a calculated one from the Materials Project"}, "ground_state": {"method": "r²SCAN", "program": "dft", "energy_above_hull_meV_per_atom": 0, "band_gap_eV": 1.86, "band_gap_with_spin_orbit_eV": 1.65, "magnetic_order": "none"}, "run_times": {"this_property": ["HSE06 single point, 2 runs (8 atoms): 14 s (18 k-points) and 26 s (64 k-points) on 16 vCPUs.", "HSE06+SOC single point (8 atoms, 18 k-points): 54 s on 16 vCPUs (Intel Xeon).", "Together these used 25 vCPU-minutes."]}}